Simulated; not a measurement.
{"formula": "Ni3S4", "space_group": "Fd-3m", "property": "relaxed structure and ground state", "method": {"name": "B3LYP", "program": "dft", "in_general": "The crystal is relaxed with density functional theory in a plane-wave PAW code, using B3LYP, a hybrid functional that was fitted to molecules, with a fifth of exact exchange, with spin. DFT starts from a learned potential's guess (PET-MAD or PET-OMat) where that lies near the starting structure, and from the starting structure too where the guess goes far. A few collinear magnetic orders are tried wherever a moment survives, and the relaxation keeps the starting symmetry unless such an order lowers it. All this is at 0 K, for perfectly ordered crystals, without zero-point energy, spin–orbit coupling, a Hubbard U or long-range dispersion forces. Here r²SCAN relaxes each crystal first and searches its magnetic orders. B3LYP then relaxes it again on a coarser k-mesh, and its energy is corrected to the usual mesh by the change that r²SCAN shows between the two. In HSE06, where we tested it, that leaves an error of about 2 meV per atom in an insulator, and up to 20 in a metal. Where both functionals give a crystal no moments and a gap of over 0.15 eV, and r²SCAN shows that the coarser mesh displaces its structure, that is corrected in the same way.", "caveats": ["Elemental Ni's magnetic order and energy are in doubt, since its d orbitals have several states. In our tests in HSE06, a ferromagnet of lower symmetry lay 0.05 eV per atom below the cubic one that was compared."]}, "notes": ["B3LYP began from r²SCAN's result, and ran on a coarser k-mesh. Its energy is corrected to the usual mesh by the change that r²SCAN shows between the two, which in a metal leaves it uncertain by 5 to 20 meV per atom.", "Elemental Ni's magnetic order and energy are in doubt, since its d orbitals have several states. In our tests in HSE06, a ferromagnet of lower symmetry lay 0.05 eV per atom below the cubic one that was compared."], "caution": "Some of these results are doubtful; see the notes after them.", "structure": {"origin_choice": 2, "cell": {"a": 9.76}, "sites": [["Ni", "8a", 0.125, 0.125, 0.125], ["Ni", "16d", 0.5, 0.5, 0.5], ["S", "32e", 0.258, 0.258, 0.258]], "relaxed_in": "B3LYP", "starting_structure": "a measured one from the Crystallography Open Database", "before_relaxation": {"space_group": "Fd-3m", "origin_choice": 2, "cell": {"a": 9.457}, "sites": [["Ni", "8a", 0.125, 0.125, 0.125], ["Ni", "16d", 0.5, 0.5, 0.5], ["S", "32e", 0.26, 0.26, 0.26]]}}, "values": {"volume_Å3_per_atom": 16.6, "density_g_per_cm3": 4.35, "formation_energy_eV_per_atom": -0.443, "band_gap_eV": 0.0, "magnetic_order": "ferrimagnetic", "net_spin_moment_μB_per_formula_unit": 0.0, "largest_atomic_spin_moment_μB": 1.35}, "measured": ["Measured at an unlisted temperature: a = 9.457 Å (Arkiv for Mineralogi och Geologi 24, 1, 1947; COD 9009863). Cells that old were often given in kX units, and so may be 0.2% too short. The relaxed volume is 9.9% larger. In the measured cell, the relaxed fractional coordinates put every atom within 0.04 Å of its measured place."], "notes_on_the_results": {"notes": ["Relaxed Ni₃S₄: space group Fd-3m, 14 atoms in the primitive cell, 16.60 Å³ per atom, 4.35 g/cm³", "Neighbours: Ni1 has 4 S at 2.25 Å [NiS₄ tetrahedron]. Ni2 has 6 S at 2.36 Å [NiS₆ octahedron, angles 86 to 94°]. S has 4 Ni (1 at 2.25 and 3 at 2.36 Å). The shortest Ni–Ni distance is 3.45 Å.", "Formation energy: −0.443 eV per atom, from ferromagnetic fcc Ni (space group Fm-3m) and orthorhombic S₈ (space group Fddd).", "Magnetism: ferrimagnetic, with no net moment. Spins are parallel out to 3.45 Å, and opposed in all of the Ni1–Ni2 pairs at 4.05 Å and in none of the Ni1–Ni1 pairs at 4.23 Å. The moments within atomic spheres, whose radii are about 0.4 of each atom's shortest bond and so grow with it, are Ni1 1.35, Ni2 −1.09, S 0.14 μB. This order is the lowest that a search in r²SCAN found from 11 collinear starts.", "r²SCAN had relaxed the crystal to 14.93 Å³ per atom.", "Band gap (B3LYP): none, so it is a metal. The run keeps the crystal's symmetry, so it would miss a gap that needs orbitals or charges to order."]}, "run_times": {"this_calculation": ["r²SCAN single point, 10 runs: from 7 s (14 atoms, 4×4×4 k-mesh, spin-polarised) to 85 s (28 atoms, 108 k-points, spin-polarised, light settings) on 4 vCPUs, summing to 3.2 min.", "r²SCAN single point (28 atoms, 108 k-points, spin-polarised, light settings): 4 s on one H100 GPU.", "r²SCAN relaxation (14 atoms, 6×6×6 k-mesh, spin-polarised, 5 steps): 27 s on 4 vCPUs (Intel Xeon 6975P-C).", "r²SCAN single point, 5 runs (14 atoms, 6×6×6 k-mesh, spin-polarised, light settings): 28 s to 6.9 min each on 4 vCPUs, summing to 14 min.", "r²SCAN single point (14 atoms, 6×6×6 k-mesh, spin-polarised, light settings): 18 s on 16 vCPUs (AMD EPYC).", "r²SCAN+U single point (14 atoms, 4×4×4 k-mesh, spin-polarised): 65 s on 4 vCPUs (AMD EPYC 9R45).", "r²SCAN+U single point (28 atoms, 108 k-points, spin-polarised, light settings): 2.2 min on one H100 GPU.", "r²SCAN+U search for the lowest filling of the orbitals, 2 runs (14 atoms, 16 k-points, spin-polarised, light settings): 32 s to 4.5 min each on 4 vCPUs (Intel Xeon Platinum 8375C).", "r²SCAN+U single point, 24 runs (14 atoms): from 5 s (6×6×6 k-mesh, light settings) to 2.9 min (6×6×6 k-mesh, spin-polarised, light settings) on 4 vCPUs, summing to 23 min.", "r²SCAN+U single point (28 atoms, 108 k-points, spin-polarised, light settings): 39 s on 16 vCPUs (AMD EPYC).", "r²SCAN+U single point, with its SCF unconverged (28 atoms, 108 k-points, spin-polarised, light settings): 39 min on 4 vCPUs (Intel Xeon 6975P-C).", "B3LYP single point, 4 runs (14 atoms, 4×4×4 k-mesh, spin-polarised): 2.2 to 3.7 min each on 16 vCPUs (AMD EPYC), summing to 12 min.", "PBEsol+U single point, 7 runs (14 atoms, 16 k-points, spin-polarised): 4 to 24 s each on 4 vCPUs, summing to 1.8 min.", "PBEsol+U search for the lowest filling of the orbitals (14 atoms, 16 k-points, spin-polarised, light settings): 5 s on 4 vCPUs (Intel Xeon 6975P-C).", "PBEsol+U single point (14 atoms, 16 k-points, spin-polarised): 2.5 min on 4 vCPUs (AMD EPYC 7571).", "B3LYP relaxation (14 atoms, 4×4×4 k-mesh, spin-polarised, 5 steps): 7.2 min on 16 vCPUs (AMD EPYC).", "Together these used 11 vCPU-hours and 2.3 min of an H100."]}}